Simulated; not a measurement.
{"formula": "Cu8Zn7Mo12O48", "space_group": "P1", "property": "magnetic ground state among collinear orders", "method": {"name": "r²SCAN+U (U = 3 eV on Cu and 2.7 eV on Mo)", "program": "dft", "known_error": "It can choose the wrong order, or give one to a crystal that really has none, and on three antiferromagnets of divalent Cu in our tests, r²SCAN with a U made the strongest coupling 1.3 to 1.9 times the measured one. Its competing phases and elements may have used any of our builds. Put on one zero, their energies agreed within 0.13 meV per atom in nine of ten, but about one magnetic run in fifty ended in another state."}, "notes": ["The moments are spins alone, and a site's is that within a sphere whose radius is about 0.4 of its atom's shortest bond.", "A label such as Cu1 counts that element's sites, in the structure's order."], "caution": "Some of these results are doubtful; see the notes after them.", "values": {"magnetic_order": "ferromagnetic", "kind_of_order_is_decided_in_this_method": false, "net_moment_μB_per_formula_unit": 1.46, "magnetisation_T": 0.018, "site_moments_μB": {"Cu1": 0.03, "Cu3": 0.53, "Cu4": -0.17, "Cu5": 0.06, "Cu6": -0.05, "Cu7": 0.64, "O14": 0.05, "O15": 0.05, "O17": 0.04, "O18": 0.05, "O38": 0.06, "O39": 0.04, "O41": 0.05, "O42": 0.04}, "spin_polarisation_at_fermi_level_percent": -11, "list_of_orders": [{"order": "parallel spins", "energy_meV_per_magnetic_atom": -0.9}, {"order": "spins opposed in none of the Cu3–Cu7 pairs at 3.60 Å, all of the Cu3–Cu3 pairs at 10.57 Å and none of the Cu3–Cu7 pairs at 15.44 Å", "energy_meV_per_magnetic_atom": -0.6}, {"order": "spins opposed in all of the Cu3–Cu7 pairs at 3.60 Å, none of the Cu3–Cu3 pairs at 10.57 Å and all of the Cu3–Cu7 pairs at 15.44 Å", "energy_meV_per_magnetic_atom": -0.3}]}, "structure": {"cell": {"a": 5.101, "b": 10.57, "c": 17.761, "alpha": 89.44, "beta": 90.01, "gamma": 90.11}, "sites": [["Cu", "1a", 0, 0, 0], ["Cu", "1a", 0.0055, 0.7868, 0.4993], ["Cu", "1a", 0.033, 0.1565, 0.142], ["Cu", "1a", 0.4795, 0.6578, 0.7779], ["Cu", "1a", 0.5021, 0.2975, 0.426], ["Cu", "1a", 0.4989, 0.5088, 0.9252], ["Cu", "1a", 0.5321, 0.1384, 0.2847], ["Cu", "1a", 0.9871, 0.642, 0.6473], ["Zn", "1a", 0.0049, 0.3415, -0.0142], ["Zn", "1a", 0.1516, 0.1492, 0.711], ["Zn", "1a", 0.4934, 0.838, 0.9438], ["Zn", "1a", 0.5123, -0.0446, 0.4408], ["Zn", "1a", 0.6515, 0.1506, 0.7142], ["Zn", "1a", 0.8542, 0.6492, 0.2118], ["Zn", "1a", 1.0064, 0.4594, 0.4813], ["Mo", "1a", 0.0174, 0.3566, 0.2979], ["Mo", "1a", 0.0185, 0.6583, 0.0209], ["Mo", "1a", 0.0312, 0.9214, 0.3124], ["Mo", "1a", 0.4893, 0.4183, 0.6104], ["Mo", "1a", 0.4762, 0.1611, 0.9046], ["Mo", "1a", 0.4836, 0.8676, 0.6263], ["Mo", "1a", 0.5224, 0.9354, 0.1281], ["Mo", "1a", 0.5321, 0.6378, 0.4027], ["Mo", "1a", 0.5235, 0.3766, 0.1143], ["Mo", "1a", 0.9752, 0.8795, 0.8143], ["Mo", "1a", 0.9823, 0.137, 0.5209], ["Mo", "1a", 0.9842, 0.4336, 0.7984], ["O", "1a", 0.0941, 0.7853, 0.2622], ["O", "1a", 0.0783, 0.5001, 0.2534], ["O", "1a", 0.0858, 0.652, 0.1169], ["O", "1a", 0.1828, 0.7813, 0.7632], ["O", "1a", 0.1686, 0.9242, 0.8928], ["O", "1a", 0.1718, 0.2716, 0.4958], ["O", "1a", 0.1744, 0.4028, 0.8809], ["O", "1a", 0.2112, 0.5026, 0.5761], ["O", "1a", 0.1952, 0.0089, 0.5068], ["O", "1a", 0.1923, 0.5241, 0.7399], ["O", "1a", 0.2056, 0.7773, 0.6], ["O", "1a", 0.202, 0.1729, 0.9674], ["O", "1a", 0.3021, 0.6722, 0.96], ["O", "1a", 0.3, 0.0267, 0.1844], ["O", "1a", 0.3091, 0.2688, 0.325], ["O", "1a", 0.319, 0.5059, 0.4145], ["O", "1a", 0.2977, 0.2828, 0.1675], ["O", "1a", 0.3259, 0.0081, 0.343], ["O", "1a", 0.3368, 0.9034, 0.045], ["O", "1a", 0.3488, 0.7761, 0.4266], ["O", "1a", 0.3344, 0.4217, 0.0342], ["O", "1a", 0.3972, 0.1559, 0.806], ["O", "1a", 0.4049, 0.2787, 0.6649], ["O", "1a", 0.4038, 0.0156, 0.6718], ["O", "1a", 0.6197, 0.7952, 0.1713], ["O", "1a", 0.6176, 0.5104, 0.1627], ["O", "1a", 0.6434, 0.6439, 0.3105], ["O", "1a", 0.6937, 0.5173, 0.6623], ["O", "1a", 0.6853, 0.3704, 0.5331], ["O", "1a", 0.6603, 0.0253, 0.9294], ["O", "1a", 0.6786, 0.8975, 0.5445], ["O", "1a", 0.6918, 0.7957, 0.8469], ["O", "1a", 0.6903, 0.2891, 0.9188], ["O", "1a", 0.6833, 0.7778, 0.6871], ["O", "1a", 0.7042, 0.523, 0.8245], ["O", "1a", 0.7104, 0.125, 0.4574], ["O", "1a", 0.8006, 0.6222, 0.4686], ["O", "1a", 0.7937, 0.2634, 0.2432], ["O", "1a", 0.8031, 0.0284, 0.0996], ["O", "1a", 0.8155, 0.7915, 0.0053], ["O", "1a", 0.8053, 0.0167, 0.2614], ["O", "1a", 0.8093, 0.2882, 0.082], ["O", "1a", 0.8395, 0.3868, 0.3821], ["O", "1a", 0.8358, 0.5213, -0.0059], ["O", "1a", 0.8495, 0.878, 0.3938], ["O", "1a", 0.9005, 0.1427, 0.6193], ["O", "1a", 0.9014, 0.0213, 0.761], ["O", "1a", 0.9058, 0.2854, 0.7531]], "relaxed_in": "r²SCAN+U (U = 3 eV on Cu and 2.7 eV on Mo)", "starting_structure": "a calculated one from the Materials Project"}, "ground_state": {"method": "r²SCAN+U", "program": "dft", "energy_above_hull_meV_per_atom": 16}, "notes_on_the_results": {"notes": ["By their coarse meshes of k-points, the list's energies can be several meV off.", "The polarisation is averaged over about 0.1 eV, and is negative since it favours the minority spin.", "The crystal's relaxation moved far from the starting structure.", "The magnetic order is undecided, since the lowest states are too close to rank with confidence. One of them has a net moment of 2.0 μB per formula unit, and the values are for another.", "No state is clearly lower than this one, of those found from 17 collinear starts. The list's distances and energies, per magnetic atom, are from rougher runs with fewer k-points, on the structure relaxed from parallel spins. With the two compared states relaxed and with the full k-points, the lowest of them lies 0.9 meV per magnetic atom below this state, which is too little to count. The list leaves out further states, from +1.9 up. The atoms that count as magnetic here are 1/4 of the Cu.", "The electrons with a U may settle in several states, and this is the lowest that a search found in this cell.", "The ground state's Fermi level lies about 0.4 eV below a gap of about 0.8 eV, with 2 holes between them for every 75 atoms. It isn't a half-metal: the majority spin has a gap of 1.20 eV, but the Fermi level lies 0.07 eV below it.", "The crystal comes out as a metal with its U, which suits insulators: a U favours moments, and an order of charges or orbitals that would open a gap can be missed."]}}